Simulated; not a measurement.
{"formula": "Pd3Ag4Au4", "space_group": "Immm", "property": "optical response and colour of a metal", "method": {"name": "r²SCAN", "program": "dft", "known_error": "In our tests on 21 metals, its reflectance near 633 nm missed the measured one by 4 percentage points in the median, but by 19 to 28 in copper, TiN and AuAl₂, and in an earlier test by 38 in VN."}, "notes": ["The spectrum is that of independent particles, without local fields or spin–orbit coupling. The free electrons' damping isn't calculated, but taken as 0.1 eV. The transitions between bands are smeared by 0.1 eV, and their lifetimes, which would smooth peaks and dips, are left out.", "A reflectance is a flat surface's at normal incidence, and the colour is that of its mirror reflection in daylight. They and ε are means over polarisations. The film is free-standing and has that mean ε, and the sunlight is AM1.5G. The sphere is far smaller than the wavelength, and a value for a range is a mean over photon energy.", "r²SCAN puts the filled d bands of Ag and Au too high, so any transitions from them begin too low, in a true metal by some tenths of an eV.", "The lowest plasmon is taken as the first energy at which ε₁ rises through zero with an ε₂ under 2, or under 5 if that zero is sharp."], "structure": {"cell": {"a": 2.863, "b": 4.044, "c": 31.582}, "sites": [["Pd", "2a", 0, 0, 0], ["Pd", "4i", 0, 0, 0.3642], ["Ag", "4i", 0, 0, 0.0908], ["Ag", "4i", 0, 0, 0.2735], ["Au", "4i", 0, 0, 0.1804], ["Au", "4i", 0, 0, 0.455]], "relaxed_in": "r²SCAN", "starting_structure": "a calculated one from the Alexandria database"}, "values": {"unscreened_plasma_energy_of_free_electrons_eV": 6.54, "least_unscreened_plasma_energy_over_polarisations_eV": 6.14, "polarisation_of_plasmon_and_onset": "along a", "lowest_plasmon_eV": null, "interband_onset_eV": null, "reflectance_percent": {"450 nm": 50, "550 nm": 58, "633 nm": 63, "650 nm": 64}, "permittivity_at_633_nm": {"ε1": -8.3, "ε2": 13}, "interband_ε2": {"0.5 eV": 51, "0.75 eV": 18, "1 eV": 13, "1.25 eV": 13, "1.5 eV": 14, "2 eV": 12, "3 eV": 9.0, "5 eV": 4.7}, "plasmonic_quality_−ε1/ε2_at_633_nm": 0.63, "colour_CIELAB": {"L*": 81, "a*": 1, "b*": 8, "C*": 8}, "sunlight_absorbed_by_an_opaque_piece_percent": 32, "daylight_through_a_10_nm_film_percent": 34, "width_of_hyperbolic_range_eV": 0.0, "absorption_of_a_small_sphere_in_water_um2_per_um3": {"400 to 700 nm": 24, "700 to 1350 nm": 5.3}, "mean_interband_ε2_from_800_to_2500_nm": 18}, "ground_state": {"method": "r²SCAN", "program": "dft", "energy_above_hull_meV_per_atom": 12, "magnetic_order": "none"}, "notes_on_the_results": {"notes": ["The free electrons' plasma energy is 6.54 eV (7.3 along a, 6.1 along b and 6.1 along c). The plasmon is given for light polarised along a, where the crystal conducts best. That polarisation's ε₁ first rises through zero at 6.93 eV, but with an ε₂ of 3.2 that is too damped to count as a plasmon. With such a loss a zero counts only if its width is under a fifth of its energy, and this one's width is more than that energy. That polarisation has no plasmon up to 24 eV.", "For light polarised along a, the ε₂ of the transitions between bands is already over 1 at 0.3 eV, the lowest energy that is looked at, so no onset is given.", "At 633 nm, depending on the polarisation, it reflects 64% along a, 65% along b and 60% along c, a contrast of 4 points by the unrounded values.", "The absorption of a small sphere of it in water has no strong, clear peak between 0.5 and 5 eV, but rises to 88 μm² per μm³ by 5 eV. The sphere's plasmon needs ε₁ near −3.5 and a small ε₂.", "From 5.95 eV to 6.92 eV, ε₁ is negative for one polarisation and positive for another. But to count as hyperbolic it has to be larger in size than ε₂ in both, and no such range is 0.05 eV wide. Within that stretch it comes nearest at 6.23 eV, where ε is −0.23 + 3.6i along a, 0.09 + 3.6i along b and 0.24 + 3.7i along c."]}, "run_times": {"this_property": ["r²SCAN single point with independent-particle optics (11 atoms, 320 k-points, 160-point k-mesh for the optics, 178 bands, k·p interpolation between the k-points): 3.2 min on 4 vCPUs (AMD EPYC)."]}}